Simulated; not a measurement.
{"formula": "RbZn(HSeO3)2Cl", "space_group": "P2/c", "property": "orbital make-up of the electronic states", "method": {"name": "r²SCAN, with Löwdin's projections of the states", "program": "our DFT code", "known_error": "In our tests on 61 crystals, our DFT code and VASP agreed within 0.05 eV on a centre and 1 point on a share nine times in ten, but another choice of orbitals often changes a share by 10 to 60% of itself, and typically moves a centre by 0.1 eV, or by 0.3 for an early metal's d and 0.7 for a metal's p."}, "notes": ["Our DFT code projects the states on free atoms' orbitals, made orthogonal by Löwdin's method, and our own script averages over energy, so counts and shares are approximate.", "A shell's centre is the mean energy of the middle 80% of its filled states, over all its element's atoms, and its marks are the means around their 10% and 90% points. Its count includes its share of the bonds, so a formally empty shell has one too.", "In our tests against measurement (in arXiv:1505.05245 and arXiv:2007.11150), r²SCAN put the d states of Zn and Cd 1.6 to 3.2 eV too high.", "Energies are from the valence-band top, and states are counted down to −12 eV, or −17 for Rb 4p and Zn 3d. A shell may have gaps between its marks, so its centre is a mean and needn't be a level. Weight in a distant band can pull a mark far out, and the centre too.", "The shares of the highest filled and the lowest empty state are means over any states that are degenerate with them. Those within 0.3 eV can differ, since a flatter band nearby can outweigh that state.", "The rest of the states lies in shells that aren't named, such as most elements' outer s, or in no orbital, as between the atoms. Most metals' empty p shells aren't projected on, so their neighbours' counts and shares take in part of that weight.", "These states are calculated without spin–orbit coupling, which would split Rb 4p and Se 4p.", "The remaining notes are on the crystal's structure and ground state.", "The gap in r²SCAN is typically 20 to 30% too narrow, by our tests."], "caution": "Some of these results are doubtful; see the notes after them.", "structure": {"cell": {"a": 6.426, "b": 6.157, "c": 10.733, "beta": 103.28}, "sites": [["Rb", "2e", 0, 0.1628, 0.25], ["Zn", "2f", 0.5, 0.5605, 0.25], ["H", "4g", 0.0687, 0.341, 0.589], ["Se", "4g", 0.2954, 0.311, 0.9886], ["Cl", "2f", 0.5, 0.9338, 0.25], ["O", "4g", 0.0326, 0.2155, 0.926], ["O", "4g", 0.2463, 0.4523, 0.1157], ["O", "4g", 0.3135, 0.491, 0.3835]], "relaxed_in": "r²SCAN", "starting_structure": "a measured one from the Crystallography Open Database"}, "values": {"filled_shells": {"Rb 4p": {"electrons_per_atom": 6.0, "centre_eV": -8.3, "lower_mark_eV": -8.3, "upper_mark_eV": -8.1}, "Zn 3d": {"electrons_per_atom": 10.0, "centre_eV": -4.16, "lower_mark_eV": -5.2, "upper_mark_eV": -2.3}, "H 1s": {"electrons_per_atom": 0.4, "centre_eV": -6.68, "lower_mark_eV": -11.2, "upper_mark_eV": -2.5}, "Se 4p": {"electrons_per_atom": 2.1, "centre_eV": -4.61, "lower_mark_eV": -7.1, "upper_mark_eV": -1.2}, "Cl 3p": {"electrons_per_atom": 5.7, "centre_eV": -0.97, "lower_mark_eV": -3.0, "upper_mark_eV": -0.4}, "O 2p": {"electrons_per_atom": 4.9, "centre_eV": -2.8, "lower_mark_eV": -6.8, "upper_mark_eV": -0.5}}, "shares_within_0.3_eV_of_the_valence_band_top_percent": {"O 2p": 65, "Cl 3p": 15, "Zn 3d": 8, "Se 4p": 5, "the rest": 7}, "shares_within_0.3_eV_of_the_conduction_band_bottom_percent": {"Se 4p": 50, "O 2p": 19, "H 1s": 2, "Cl 3p": 1, "the rest": 27}, "shares_of_the_highest_filled_state_percent": {"O 2p": 48, "Cl 3p": 31, "Se 4p": 9, "Zn 3d": 2, "the rest": 10}, "shares_of_the_lowest_empty_state_percent": {"Se 4p": 44, "O 2p": 21, "H 1s": 2, "the rest": 34}}, "ground_state": {"method": "r²SCAN", "program": "our DFT code", "energy_above_hull_meV_per_atom": 0, "magnetic_order": "none"}, "notes_on_the_results": {"notes": ["What a shell has below the lowest energy that is counted, as in the 2s bands of N, O and F, is left out, so its count can be short. That limit may run through a band here, so the marks and centres of H 1s may depend on it.", "The highest energy at which Rb 4p holds most of the states is −8.21 eV, and the next band begins 0.95 eV above that."]}, "run_times": {"this_property": ["Our DFT code, r²SCAN single point with density of states (26 atoms, 48 k-points, 486-point k-mesh for the density of states): 47 s on 16 vCPUs (AMD EPYC)."]}}